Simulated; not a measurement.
{"formula": "SrY2In3", "space_group": "P4/mmm", "property": "electric field gradients and quadrupole couplings", "method": {"name": "r²SCAN", "program": "dft", "known_error": "In our tests on 74 crystals, 83 quadrupole couplings of various elements lay typically 10% from the measured ones, and within 25% four times in five, though small ones can be far off."}, "notes": ["Spin–orbit coupling is left out, which can move the gradients at and beside In. In our tests it moved some heavy elements' by next to nothing, and Bi's in Bi₂Se₃ by over half."], "caution": "Some of these results are doubtful; see the notes after them.", "structure": {"cell": {"a": 3.861, "c": 11.509}, "sites": [["Sr", "1a", 0, 0, 0], ["Y", "2g", 0, 0, 0.3419], ["In", "1d", 0.5, 0.5, 0.5], ["In", "2h", 0.5, 0.5, 0.1909]], "relaxed_in": "r²SCAN", "starting_structure": "a calculated one from the Alexandria database"}, "values": {"sites": null}, "ground_state": {"method": "r²SCAN", "program": "dft", "energy_above_hull_meV_per_atom": 20, "magnetic_order": "none"}, "notes_on_the_results": {"notes": ["The gradients are for atoms at rest. Vzz is the tensor's principal value of largest size, in 10²¹ V/m², and η its asymmetry. C_Q is the size of eQVzz/h, for ¹¹⁵In, which has spin 9/2 and Q = +772 mb (Stone, IAEA, INDC(NDS)-0833, 2021). A site's number counts its element's sites in the structure's order. None is given as a value, since a gradient at In didn't settle.", "At In1, Vzz = +3.44 along c (towards a neighbouring In) and η = 0, so ¹¹⁵In has C_Q = 64.3 MHz and its highest NQR line at 10.7 MHz.", "The gradient at In2 didn't settle, since its Vzz of about −0.13 changes by 0.04 on a coarser mesh of k-points.", "By Löwdin's projections, In1's p orbital along the axis of Vzz holds 0.73 electrons, and the two across it 0.81 each on average. These counts move charge from anions to cations, so they compare only between sites with like neighbours, and to about 0.03 electron. In our tests an imbalance of under 0.2 electron followed the gradient poorly.", "Vzz at other sites: Sr −2.23, Y +2.41.", "At another element's site that isn't called unsure, a coarser mesh of k-points may change the gradient by up to a quarter, or by 0.04 × 10²¹ V/m² where it is small."]}, "run_times": {"this_property": ["r²SCAN single point with electric field gradients (6 atoms, 2,250 k-points): 7 s on 16 vCPUs (AMD EPYC).", "r²SCAN single point with electric field gradients (6 atoms, 1,152 k-points): 19 s on 4 vCPUs (AMD EPYC).", "r²SCAN single point (6 atoms, 486 k-points): 9 s on 4 vCPUs (AMD EPYC).", "Together these used 3.7 vCPU-minutes."]}}